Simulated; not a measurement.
{"formula": "BaCo3(P2O7)2", "space_group": "P2_1/c", "property": "refractive index and optical absorption", "method": {"name": "r²SCAN+U by independent particles, moved to HSE06's gap, without excitons, local fields, phonons or spin–orbit coupling", "program": "dft", "known_error": "We have no test on magnets, and in our tests on 54 other crystals with direct gaps over 1.2 eV, it missed the refractive index measured below the gap by 3% on average."}, "notes": ["In a magnet one shift for all transitions is crude, and those within an ion's own shell, which colour many such crystals, are missing.", "The onsets share the error of HSE06's gap. In our tests on 44 magnetic insulators of 3d metals, HSE06 missed the measured gap, mostly an edge of absorption, by 0.7 eV on average, and was usually too wide.", "Coordinates of k are in the reciprocal axes of the conventional cell.", "The remaining notes are on the crystal's structure and ground state.", "In our tests on oxides, the gap in r²SCAN with a U missed measured ones by 0.5 eV on average, and was about as often too wide as too narrow.", "r²SCAN+U can choose the wrong magnetic order, or give one to a crystal that really has none."], "structure": {"cell": {"a": 7.598, "b": 7.847, "c": 9.68, "beta": 112.83}, "sites": [["Ba", "2a", 0, 0, 0], ["Co", "2b", 0.5, 0, 0], ["Co", "4e", 0.3158, 0.123, 0.4739], ["P", "4e", 0.1103, 0.0478, 0.6991], ["P", "4e", 0.3996, 0.703, 0.1964], ["O", "4e", 0.0897, 0.5076, 0.8105], ["O", "4e", 0.1265, 0.165, 0.5812], ["O", "4e", 0.1926, 0.6358, 0.1792], ["O", "4e", 0.2343, 0.1106, 0.8586], ["O", "4e", 0.361, 0.6268, 0.6176], ["O", "4e", 0.4784, 0.5765, 0.1149], ["O", "4e", 0.49, 0.2078, 0.134]], "relaxed_in": "r²SCAN+U (U = 2.3 eV on Co)", "starting_structure": "a measured one from the Crystallography Open Database"}, "values": {"refractive_index_at_long_wavelengths": 1.7, "electronic_permittivity": 2.87, "refractive_index_at_589_nm": 1.71, "refractive_index_at_589_nm_by_polarisation": {"along b": 1.7, "at 36° from a": 1.71, "at 13° from c": 1.73}, "birefringence_at_long_wavelengths": 0.026, "birefringence_at_589_nm": 0.028, "abbe_number": 64, "onset_of_direct_absorption_at_1_per_μm_eV": 4.92, "onset_above_band_gap_eV": 0.08, "onset_of_direct_absorption_at_10_per_μm_eV": 6.87, "direct_absorption_at_589_nm_per_μm": 0, "efficiency_of_an_ideal_solar_cell_0.5_μm_thick_by_direct_absorption_percent": 0.0}, "ground_state": {"method": "r²SCAN+U", "program": "dft", "energy_above_hull_meV_per_atom": 0, "magnetic_order": "antiferromagnetic"}, "notes_on_the_results": {"notes": ["Every transition is moved up by 1.21 eV, which makes the least direct gap 4.86 eV, as in HSE06. That is also its band gap, to within 0.02 eV.", "The transition across r²SCAN+U's least direct gap, at the zone-boundary point k = (0.5, 0, 0), is weak: its Kane energy 2|p|²/m is 0.01 eV, as a mean over polarisations. That is summed over the 2 transitions within about 0.03 eV of the lowest. No transition at that point up to 3.0 eV higher has a mean Kane energy of 1 eV.", "Some polarisation reaches 1 per μm at 4.89 eV, and each has done so by 5.08 eV. But they don't all reach it at once until 5.50 eV."]}, "run_times": {"this_property": ["HSE06 single point with band energies (44 atoms, 12 k-points, bands at 7 k-points, spin-polarised): 2.9 min on 16 vCPUs (AMD EPYC).", "r²SCAN+U single point with independent-particle optics, 2 runs (44 atoms, 80 k-points, spin-polarised): 5.3 min (1 k-point for the optics, 112 empty bands) and 46 min (160 empty bands) on 16 vCPUs (AMD EPYC).", "Together these used 14 vCPU-hours."]}}